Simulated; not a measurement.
{"formula": "Ba3CaF8", "space_group": "I4/mmm", "property": "band gap", "method": {"name": "HSE06, without phonons or spin–orbit coupling, but for the values that name the coupling", "program": "dft"}, "notes": ["HSE06's band edges were sought on its k-mesh, at points where the ground state's bands lie at or near their edges, and where its own levels pointed to a narrower gap. So a place that symmetry doesn't fix is usually taken from those bands, and is only rough.", "Coordinates of k are in the reciprocal axes of the conventional cell."], "values": {"band_gap_eV": 8.51, "gap_type": "indirect", "valence_top_at": "near k = (0.45, 0, 0.06)", "conduction_bottom_at": "Γ", "least_direct_gap_eV": 8.73, "least_direct_gap_at": "Γ", "band_gap_with_spin_orbit_eV": 8.5}, "structure": {"cell": {"a": 6.019, "c": 11.979}, "sites": [["Ba", "2a", 0, 0, 0], ["Ba", "4d", 0, 0.5, 0.25], ["Ca", "2b", 0, 0, 0.5], ["F", "16m", 0.2343, 0.2343, 0.382]], "relaxed_in": "r²SCAN", "starting_structure": "a calculated one from the Alexandria database"}, "ground_state": {"method": "r²SCAN", "program": "dft", "energy_above_hull_meV_per_atom": 38, "band_gap_eV": 7.11, "magnetic_order": "none"}, "notes_on_the_results": {"notes": ["The gap with spin–orbit coupling is HSE06's, less the 0.01 eV that the coupling takes from the gap in r²SCAN on this structure."], "on_the_method": {"known_error": "In our tests on 19 halides to which it gave over 6 eV, HSE06 was 2 eV narrower than the measured gap on average."}}, "run_times": {"this_property": ["HSE06 single point with band energies (12 atoms, 3×3×3 k-mesh, bands at 6 k-points): 14 s on 16 vCPUs (AMD EPYC).", "r²SCAN+SOC single point with band energies (12 atoms, 75 k-points, with a search for the band edges over many further k-points): 18 s on 16 vCPUs (AMD EPYC).", "Together these used 8.5 vCPU-minutes.", "Of these, the runs added for a study of the band edges with spin–orbit coupling (methods run: r²SCAN+SOC) used 4.8 vCPU-minutes.", "A calculation may also rest on runs that weren't added for it."]}}